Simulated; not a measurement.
{"formula": "SrPaUS6", "space_group": "P-31c", "property": "electric field gradients and quadrupole couplings", "method": {"name": "r²SCAN+rVV10", "program": "dft", "known_error": "In our tests on 74 crystals, none a known magnet or with a U, 83 quadrupole couplings lay typically 10% from the measured ones, but small ones can be far off, and in four salts with nearly degenerate d orbitals Fe's Mössbauer splittings were mostly 1.6 to 3 times too large."}, "notes": ["The gradients are for atoms at rest. Vzz is the tensor's principal value of largest size. A coupling is the size of eQVzz/h, for the isotope's tabulated quadrupole moment Q (Stone, IAEA, INDC(NDS)-0833, 2021).", "Spin–orbit coupling is left out, which can move the gradients at and beside Pa and U. In our tests it moved some heavy elements' by next to nothing, and Bi's in Bi₂Se₃ by over half.", "The gradients are those of the magnetic state, whose order, uneven filling of the orbitals or slight distortion can give a site a gradient or an asymmetry that the structure's symmetry forbids. Where it makes a site's atoms differ, the largest is given. An NQR line leaves out the hyperfine field of that order, which would split it.", "The remaining notes are on the crystal's structure and ground state.", "Few compounds of Pa have been made, so a missing competing phase is likelier than usual.", "A partly filled 5f shell has several states in r²SCAN, and a calculation can end in one that is up to 0.1 eV per atom above the lowest, with another gap and another ranking of the magnetic orders.", "The ground state's moments on uranium are the spins alone, without the orbital moments that spin–orbit coupling brings. The real moments on uranium, and their order, may be quite different, or they may vanish.", "r²SCAN puts the filled 5f levels of uranium too high and the empty ones too low, so the real gap may be much wider than r²SCAN's.", "With spin–orbit coupling a gap in r²SCAN+rVV10 is usually too narrow, so it needn't be nearer the real one than the gap without.", "r²SCAN+rVV10 can choose the wrong magnetic order, or give one to a crystal that really has none."], "caution": "Some of these results are doubtful; see the notes after them.", "structure": {"cell": {"a": 6.921, "c": 12.209}, "sites": [["Sr", "2b", 0, 0, 0], ["Pa", "2c", "1/3", "2/3", 0.25], ["U", "2d", "2/3", "1/3", 0.25], ["S", "12i", 0.0028, 0.3704, 0.6319]], "relaxed_in": "r²SCAN+rVV10", "starting_structure": "a calculated one from the Alexandria database"}, "values": {"sites": {"Sr": {"Vzz_1e21_V_per_m2": 1.06, "asymmetry": 0.0, "isotope": "87Sr", "quadrupole_coupling_size_MHz": 7.8, "highest_NQR_line_MHz": 1.3}, "Pa": {"Vzz_1e21_V_per_m2": null}, "U": {"Vzz_1e21_V_per_m2": null}, "S": {"Vzz_1e21_V_per_m2": 0.5, "asymmetry": 0.88, "Vzz_axis": "at 35° to its shortest bond (to U)", "isotope": "33S", "quadrupole_coupling_size_MHz": 0.84, "highest_NQR_line_MHz": 0.471}}}, "ground_state": {"method": "r²SCAN+rVV10", "program": "dft", "energy_above_hull_meV_per_atom": 45, "magnetic_order": "ferromagnetic", "kind_of_order_is_decided_in_this_method": false}, "notes_on_the_results": {"notes": ["In 10²¹ V/m², Vzz comes out as +12.0 (asymmetry 0.00) at Pa and +8.67 (asymmetry 0.00) at U. That isn't given as a value, since the f shell may be partly filled, and this calculation can't be relied on for which of its orbitals are filled.", "By Löwdin's projections, S's p orbital along the axis of Vzz holds 1.49 electrons, and the two across it 1.50 each on average. These counts move charge from anions to cations, so they compare only between sites with like neighbours, and to about 0.03 electron. In our tests an imbalance of under 0.2 electron followed the gradient poorly.", "Where the asymmetry is near 1, Vzz's sign and axis say little.", "The remaining notes are on the crystal's structure and ground state.", "The magnetic order is undecided, since the lowest states are too close to rank with confidence."]}, "run_times": {"this_property": ["r²SCAN+rVV10 single point with electric field gradients (18 atoms, 75 k-points, spin-polarised): 53 s on 16 vCPUs (Intel Xeon).", "r²SCAN+rVV10 single point (18 atoms, 75 k-points, spin-polarised): 22 s on 16 vCPUs (AMD EPYC).", "Together these used 20 vCPU-minutes."]}}